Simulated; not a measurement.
{"formula": "Ce2N2S", "space_group": "P-3m1", "property": "effective masses", "method": {"name": "r²SCAN without spin–orbit coupling or phonons, as the bare bands' conductivity masses, averaged over each edge's carriers at 300 K", "program": "The DFT code and BoltzTraP2 26.3.1"}, "notes": ["A carrier's mass is the harmonic mean over directions.", "The distance to the next band is the least at one k-point, among the states within 0.1 eV of the edge.", "A density-of-states mass gives the effective density of states at 300 K, and can lie under the conductivity mass where a band isn't parabolic.", "Values are capped at 50 mₑ. A heavier mass is only rough, and the interpolation's noise can make it far too light."], "caution": "Some of these results are doubtful; see the notes after them.", "structure": {"cell": {"a": 3.901, "c": 6.748}, "sites": [["Ce", "2d", "1/3", "2/3", 0.2884], ["N", "2d", "1/3", "2/3", 0.6283], ["S", "1a", 0, 0, 0]], "relaxed_in": "r²SCAN", "starting_structure": "a calculated one, made by putting other elements into a structure from the Materials Project or the Crystallography Open Database and relaxing it with the learned potential PET-OMat"}, "values": {"electron_mass_mₑ": 6.4, "electron_masses_by_direction_mₑ": {"in the ab plane": 7.6, "along c": 4.9}, "electron_density_of_states_mass_mₑ": 5.1, "effective_density_of_conduction_states_at_300_K_per_cm3": 2.9e+20, "conduction_bottom_at": "Γ", "distance_to_the_next_conduction_band_eV": 0.17, "hole_mass_mₑ": 1.4, "hole_masses_by_direction_mₑ": {"in the ab plane": 0.96, "along c": "over 50"}, "hole_density_of_states_mass_mₑ": 4.0, "effective_density_of_valence_states_at_300_K_per_cm3": 2e+20, "valence_top_at": "K", "distance_to_the_next_valence_band_eV": 0.54}, "ground_state": {"method": "r²SCAN", "program": "dft", "energy_above_hull_meV_per_atom": 0, "magnetic_order": "none"}, "notes_on_the_results": {"notes": ["Holes, whose edge lies at K: 0.96 mₑ in the ab plane and 100 along c, with a harmonic mean of 1.44. Their density-of-states mass, with all bands and valleys, is 3.99 mₑ. At the edge's own wavevector, the next band lies 1.44 eV lower. Among the states within 0.1 eV of the edge, that vertical distance falls to about 0.54 eV.", "The gap of these bands, 1.09 eV, is well under HSE06's with spin–orbit coupling, 1.96, so their edges may be other states than the real ones, or have other shapes.", "The conduction band may be cerium's 4f, which r²SCAN misplaces.", "The remaining notes are on the crystal's structure and ground state.", "At its size, the gap in r²SCAN is typically 20 to 40% too narrow, by our tests, and can be under half the real one."], "on_the_method": {"known_error": "We have no test on bands as narrow as its electrons', whose masses depend strongly on the functional, and whose real carriers often hop as small polarons."}}, "run_times": {"this_property": ["r²SCAN single point with band energies, 5 runs (5 atoms, 144 k-points): from 7 s (bands at 76 k-points) to 13 s (bands at 248 k-points) on 4 vCPUs (Intel Xeon), summing to 55 s.", "BoltzTraP2, band interpolation and Boltzmann transport (5 atoms, 10 bands, 464 irreducible k-points): 13 s on 4 vCPUs (Intel Xeon).", "Together these used 4.5 vCPU-minutes."]}}